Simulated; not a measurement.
{"formula": "Co2PdZn8", "space_group": "Immm", "property": "altermagnetism and spin splitting", "method": {"name": "r²SCAN", "program": "dft", "known_error": "Its classing of a given order agreed with a second analysis for all 137 antiferromagnets in our tests, so it is as sure as the calculated order and structure."}, "notes": ["In the calculated order, spins are opposed in half of the Co–Co pairs at 3.96 Å and in all at 4.02 Å. The real crystal's pattern can be another.", "The remaining notes are on the crystal's structure and ground state.", "r²SCAN puts the magnetic metals Cr, Fe and Co too low in energy beside many of their compounds, so one that has been made can seem unstable, most of all where that element is among its competing phases.", "r²SCAN can give a metal moments that are too large, or that the real one lacks, and can choose the wrong order."], "values": {"is_altermagnet": false, "largest_spin_moment_within_a_sphere_μB": 1.45}, "structure": {"cell": {"a": 4.022, "b": 6.465, "c": 11.48}, "sites": [["Co", "4i", 0, 0, 0.2974], ["Pd", "2a", 0, 0, 0], ["Zn", "4h", 0, 0.1923, 0.5], ["Zn", "4j", 0.5, 0, 0.1543], ["Zn", "8l", 0, 0.2947, 0.1497]], "relaxed_in": "r²SCAN", "starting_structure": "a calculated one from the Alexandria database"}, "ground_state": {"method": "r²SCAN", "program": "dft", "energy_above_hull_meV_per_atom": 92, "magnetic_order": "antiferromagnetic"}, "notes_on_the_results": {"notes": ["It isn't an altermagnet, since a translation takes one spin's atoms to the other's, which makes the two spins' bands the same at every k-point. None of the orders that were searched is one."]}}